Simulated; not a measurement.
{"formula": "MgGa2SnN4", "space_group": "I-42m", "property": "large polarons", "method": {"name": "r²SCAN, by Fröhlich's model and Feynman's solution of it, from the band masses, the Born charges and the vibrations at Γ", "program": "dft", "known_error": "In our tests on six simple semiconductors and halides, the electrons' coupling lay within 20% of the value that follows from measurements in five (listed by Devreese, arXiv:cond-mat/0004497) and was half of it in CuCl (whose measured phonon we took from memory), and holes, edges of d or f bands and compounds of Pb, Bi or Po weren't tested."}, "notes": ["Spin–orbit coupling is left out. Where an edge is made of the levels of Sn, other than s levels, it can change that carrier's mass severalfold, and the other values change with the mass.", "Masses are in electron masses, at the polar phonons' energy from each band edge, and α is the Fröhlich coupling. The model leaves out short-range forces, which can trap a carrier whatever its α.", "The remaining notes are on the crystal's structure and ground state.", "The gap in r²SCAN is typically 20 to 30% too narrow, by our tests."], "values": {"electron_frohlich_coupling": 0.39, "electron_polaron_binding_meV": 33, "electron_polaron_mass_m_e": 0.18, "hole_frohlich_coupling": 1.17, "hole_polaron_binding_meV": 101, "hole_polaron_mass_m_e": 1.6, "mean_longitudinal_polar_phonon_meV": 85}, "structure": {"cell": {"a": 4.642, "c": 9.333}, "sites": [["Mg", "2a", 0, 0, 0], ["Ga", "4d", 0, 0.5, 0.25], ["Sn", "2b", 0, 0, 0.5], ["N", "8i", 0.2499, 0.2499, 0.1336]], "relaxed_in": "r²SCAN", "starting_structure": "a calculated one from the Alexandria database"}, "ground_state": {"method": "r²SCAN", "program": "dft", "energy_above_hull_meV_per_atom": 44, "magnetic_order": "none"}, "notes_on_the_results": {"notes": ["ε∞ is 5.73 and ε₀ is 10.1, and 1/ε∞ − 1/ε₀, as a mean over directions, is 0.0755. The longitudinal polar modes that screen most lie at about 84 meV.", "Electrons, at Γ: the conductivity mass is 0.17, and α uses ⟨√m⟩² = 0.17. Summed over the polar modes, α is 0.39, and with a mean phonon of 85 meV the length √(ħ/2mω) is 16.4 Å. The polaron is bound by 33.5 meV, and its mass is 0.18.", "Holes, at Γ: the conductivity mass is 1.3, and α uses ⟨√m⟩² = 1.5, over 2 bands. Summed over the polar modes, α is 1.17, and with a mean phonon of 85 meV the length √(ħ/2mω) is 5.4 Å. That is only a few atomic spacings, so the model's values are rough. The polaron is bound by 101 meV, and its mass is 1.6. By direction and band, the masses run from about 0.52 to 5.8 or more, so one mass stands for them only roughly."]}, "run_times": {"this_property": ["r²SCAN DFPT Γ-point phonons, permittivity and Born charges with their ground state (8 atoms, 128 k-points, further k-points of its own for the field's response): 4 s on one H100 GPU.", "r²SCAN single point with band energies (8 atoms, 5×5×5 k-mesh, bands at 49 k-points): 14 s on 4 vCPUs (AMD EPYC).", "Together these used 56 vCPU-seconds and 4 s of an H100."]}}